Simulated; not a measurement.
{"formula": "Na6TiBr8", "space_group": "R-3m", "property": "electric field gradients and quadrupole couplings", "method": {"name": "r²SCAN+U+rVV10 (U = 1.4 eV on Ti)", "program": "dft", "known_error": "In our tests on 74 crystals, none a known magnet or with a U, 83 quadrupole couplings lay typically 10% from the measured ones, but small ones can be far off, and in four salts with nearly degenerate d orbitals Fe's Mössbauer splittings were mostly 1.6 to 3 times too large."}, "notes": ["The gradients are for atoms at rest. Vzz is the tensor's principal value of largest size. A coupling is the size of eQVzz/h, for the isotope's tabulated quadrupole moment Q (Stone, IAEA, INDC(NDS)-0833, 2021). A site's number counts its element's sites in the structure's order.", "The gradients are those of the magnetic state, whose order, uneven filling of the orbitals or slight distortion can give a site a gradient or an asymmetry that the structure's symmetry forbids. Where it makes a site's atoms differ, the largest is given. An NQR line leaves out the hyperfine field of that order, which would split it.", "The remaining notes are on the crystal's structure and ground state.", "In our tests on five chlorides and bromides, the gap in r²SCAN with a U was up to 1.5 eV too narrow.", "r²SCAN+U+rVV10 can choose the wrong magnetic order, or give one to a crystal that really has none.", "With a U, an order of the d orbitals can distort a crystal far more than it really does."], "caution": "The crystal's structure or ground state is in some doubt; see the notes after the results.", "structure": {"cell": {"a": 8.303, "c": 20.233}, "sites": [["Na", "9d", 0.5, 0, 0.5], ["Na", "9e", 0.5, 0, 0], ["Ti", "3a", 0, 0, 0], ["Br", "6c", 0, 0, 0.2499], ["Br", "18h", 0.1565, 0.8435, 0.078]], "relaxed_in": "r²SCAN+U+rVV10 (U = 1.4 eV on Ti)", "starting_structure": "a calculated one, made by putting other elements into a structure from the Materials Project or the Crystallography Open Database and relaxing it with the learned potential PET-OMat"}, "values": {"sites": {"Na1": {"Vzz_1e21_V_per_m2": 0.137, "asymmetry": 0.36, "isotope": "23Na", "quadrupole_coupling_size_MHz": 0.345, "highest_NQR_line_MHz": 0.176}, "Na2": {"Vzz_1e21_V_per_m2": 0.145, "asymmetry": 0.62, "isotope": "23Na", "quadrupole_coupling_size_MHz": 0.365, "highest_NQR_line_MHz": 0.194}, "Ti": {"Vzz_1e21_V_per_m2": 4.37, "asymmetry": 0.0, "isotope": "49Ti", "quadrupole_coupling_size_MHz": 26.1, "highest_NQR_line_MHz": 5.59}, "Br1": {"Vzz_1e21_V_per_m2": -0.055, "asymmetry": 0.0, "Vzz_axis": "along c", "isotope": "79Br", "quadrupole_coupling_size_MHz": 0.412, "highest_NQR_line_MHz": 0.206}, "Br2": {"Vzz_1e21_V_per_m2": 5.23, "asymmetry": 0.26, "Vzz_axis": "towards a neighbouring Ti", "isotope": "79Br", "quadrupole_coupling_size_MHz": 39.0, "highest_NQR_line_MHz": 19.7}}}, "ground_state": {"method": "r²SCAN+U+rVV10", "program": "dft", "energy_above_hull_meV_per_atom": 6, "magnetic_order": "ferromagnetic", "kind_of_order_is_decided_in_this_method": false}, "notes_on_the_results": {"notes": ["By Löwdin's projections, Br1's p orbital along the axis of Vzz holds 1.92 electrons, and the two across it 1.92 each on average; Br2's p orbital along the axis of Vzz holds 1.85 electrons, and the two across it 1.91 each on average. These counts move charge from anions to cations, so they compare only between sites with like neighbours, and to about 0.03 electron. In our tests an imbalance of under 0.2 electron followed the gradient poorly.", "The remaining notes are on the crystal's structure and ground state.", "The crystal's structure is within 0.1 Å of space group Fm-3m.", "The crystal's relaxation began in space group Fm-3m with 15 atoms in the primitive cell, and didn't keep that symmetry.", "The magnetic order is undecided, since the lowest states are too close to rank with confidence. The spins lie 8.3 Å or more apart and hardly couple, so they would be paramagnetic at all but the lowest temperatures.", "The gap depends on the order: in r²SCAN+U+rVV10 and on the same k-points, another state, with opposed spins and no net moment, has a gap that is 0.08 eV wider.", "The electrons with a U may settle in several states, and this is the lowest that a search found in this cell."]}, "run_times": {"this_property": ["r²SCAN+U+rVV10 single point with electric field gradients (15 atoms, 128 k-points, spin-polarised): 22 s on 16 vCPUs (Intel Xeon).", "r²SCAN+U+rVV10 single point (15 atoms, 128 k-points, spin-polarised): 41 s on 16 vCPUs (Intel Xeon).", "Together these used 17 vCPU-minutes."]}}